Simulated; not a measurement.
{"formula": "V2O5", "space_group": "Fdd2", "property": "phonon spectrum", "method": {"name": "harmonic phonons by finite displacements in r²SCAN", "program": "Our DFT code for the forces and phonopy 4.13 for the interpolation, with our own scripts for the force constants and sums", "known_error": "In our tests of r²SCAN, 11 of 136 crystals with a measured structure had an imaginary mode, and in 7 crystals whose lowest mode was at 20i to 73i cm⁻¹, VASP's lay within 9 cm⁻¹ of it."}, "notes": ["The LO–TO splitting is from Born charges and ε∞ found by perturbation theory in our DFT code with r²SCAN.", "The optical frequencies at Γ are without the shift of the longitudinal modes.", "The zone's boundary is listed only where a wave doubles the cell.", "A negative frequency is an imaginary one.", "Wavevectors q are in the reciprocal axes of the conventional cell. After ≡ comes the shortest equivalent one.", "The remaining notes are on the crystal's structure and ground state.", "In our tests on thirteen oxides of pentavalent V, the gap in r²SCAN was from 13% narrower than the measured one to 30% wider, and more often wider."], "caution": "Some of these results are doubtful; see the notes after them.", "values": {"has_imaginary_modes": null, "highest_frequency_cm-1": 1105, "optical_frequencies_at_gamma_cm-1": [27, 33, 56, 61, 61, 63, 72, 131, 156, 165, 175, 207, 235, 267, 283, 287, 301, 319, 340, 355, 361, 363, 364, 466, 470, 542, 560, 565, 576, 675, 679, 682, 930, 945, 975, 1060, 1069, 1070, 1077], "highest_longitudinal_frequency_at_gamma_cm-1": 1105, "frequencies_at_zone_boundary_cm-1": {"q = (0, 1, 0)": [-8, -8, 22, 22, 52, 52, 61, 61, 105, 105, 109, 109, 175, 175, 221, 221, 265, 265, 305, 305, 327, 327, 359, 359, 364, 364, 467, 467, 556, 556, 567, 567, 679, 679, 931, 931, 975, 975, 1063, 1063, 1075, 1075], "q = (1/2, 1/2, 1/2)": [5, 28, 36, 47, 51, 59, 65, 81, 97, 105, 145, 153, 168, 196, 205, 232, 247, 276, 285, 297, 318, 345, 350, 357, 366, 367, 466, 495, 500, 560, 569, 580, 672, 679, 800, 938, 939, 953, 1062, 1075, 1080, 1101], "q = (0, 0, 1) ≡ (1, 1, 0)": [16, 16, 39, 39, 43, 43, 71, 71, 142, 142, 154, 154, 190, 190, 219, 219, 251, 251, 296, 296, 313, 313, 364, 364, 364, 364, 490, 490, 513, 513, 581, 581, 666, 666, 936, 936, 951, 951, 1071, 1071, 1078, 1078], "q = (1, 0, 0)": [18, 18, 42, 42, 55, 55, 98, 98, 107, 107, 159, 159, 190, 190, 222, 222, 251, 251, 285, 285, 329, 329, 358, 358, 366, 366, 486, 486, 513, 513, 583, 583, 667, 667, 932, 932, 955, 955, 1071, 1071, 1079, 1079]}, "dispersion_cm-1": {"(ζ, 0, 0)": {"ζ = 0": [0, 0, 0, 27, 33, 56, 61, 61, 63, 72, 131, 156, 165, 175, 207, 236, 267, 283, 287, 302, 319, 340, 355, 361, 363, 364, 467, 470, 542, 560, 565, 576, 679, 682, 892, 945, 967, 975, 1059, 1069, 1077, 1082], "ζ = 1/2*": [-52, -28, 16, 44, 45, 69, 82, 84, 103, 121, 122, 152, 162, 187, 203, 238, 254, 271, 286, 303, 325, 342, 343, 363, 363, 366, 468, 484, 513, 549, 578, 582, 672, 680, 905, 948, 957, 963, 1064, 1073, 1077, 1082], "ζ = 1": [18, 18, 42, 42, 55, 55, 98, 98, 107, 107, 159, 159, 190, 190, 222, 222, 251, 251, 285, 285, 329, 329, 358, 358, 366, 366, 486, 486, 513, 513, 583, 583, 667, 667, 932, 932, 955, 955, 1071, 1071, 1079, 1079]}, "(0, ζ, 0)": {"ζ = 0": [0, 0, 0, 27, 33, 56, 61, 61, 63, 72, 131, 156, 165, 175, 207, 235, 267, 283, 287, 301, 319, 340, 355, 361, 363, 364, 466, 470, 542, 561, 565, 576, 675, 682, 930, 931, 975, 976, 1060, 1069, 1070, 1077], "ζ = 1/2*": [-6, -6, 20, 25, 51, 52, 58, 61, 74, 84, 124, 140, 171, 175, 211, 231, 264, 273, 298, 304, 320, 336, 357, 360, 363, 364, 466, 469, 546, 560, 565, 573, 676, 681, 930, 931, 975, 976, 1061, 1066, 1073, 1076], "ζ = 11/12*": [-8, -8, 22, 23, 52, 53, 61, 61, 101, 102, 110, 114, 174, 175, 219, 223, 265, 266, 304, 305, 325, 329, 359, 359, 364, 364, 467, 468, 554, 557, 566, 568, 678, 679, 930, 931, 975, 975, 1062, 1063, 1075, 1075], "ζ = 1": [-8, -8, 22, 22, 52, 52, 61, 61, 105, 105, 109, 109, 175, 175, 221, 221, 265, 265, 305, 305, 327, 327, 359, 359, 364, 364, 467, 467, 556, 556, 567, 567, 679, 679, 931, 931, 975, 975, 1063, 1063, 1075, 1075]}, "(0, 0, ζ)": {"ζ = 0": [0, 0, 0, 27, 33, 56, 61, 61, 63, 72, 131, 156, 165, 175, 207, 235, 267, 283, 287, 301, 319, 340, 355, 361, 363, 364, 466, 473, 542, 560, 565, 577, 675, 679, 784, 930, 945, 975, 1059, 1069, 1070, 1105], "ζ = 1/2*": [-39, 23, 27, 46, 58, 60, 73, 82, 122, 122, 140, 152, 159, 179, 202, 233, 256, 283, 295, 299, 304, 343, 353, 359, 365, 366, 471, 474, 514, 550, 578, 583, 663, 692, 798, 891, 959, 960, 1061, 1074, 1084, 1100], "ζ = 2/3": [-5, 25, 39, 40, 53, 59, 64, 80, 133, 136, 141, 155, 163, 187, 201, 235, 247, 276, 297, 297, 300, 335, 359, 361, 363, 366, 477, 486, 507, 538, 579, 580, 665, 672, 859, 918, 955, 957, 1062, 1073, 1083, 1096], "ζ = 1": [16, 16, 39, 39, 43, 43, 71, 71, 142, 142, 154, 154, 190, 190, 219, 219, 251, 251, 296, 296, 313, 313, 364, 364, 364, 364, 490, 490, 513, 513, 581, 581, 666, 666, 936, 936, 951, 951, 1071, 1071, 1078, 1078]}}, "density_of_states": {"bin_width_cm-1": 100, "percent_of_modes": [19, 13, 13, 15, 5, 9, 5, 0, 2, 7, 9, 0], "percent_imaginary": 2.3}, "mean_frequency_cm-1": null, "zero_point_energy_meV_per_atom": null, "vibrational_entropy_J_per_K_mol_atoms": null, "isochoric_heat_capacity_J_per_K_mol_atoms": null}, "measured": ["Measured on V2O5 (Pmmn): highest zone-centre phonon 992 cm⁻¹ (Raman spectroscopy)."], "structure": {"cell": {"a": 10.146, "b": 19.975, "c": 5.525}, "sites": [["V", "16b", 0.0423, 0.0802, 0], ["O", "8a", 0, 0, 0.1127], ["O", "16b", 0.1018, 0.372, 0.4539], ["O", "16b", 0.1345, 0.3213, 0.0006]], "relaxed_in": "r²SCAN", "starting_structure": "a calculated one from the Alexandria database"}, "ground_state": {"method": "r²SCAN", "program": "our DFT code", "energy_above_hull_meV_per_atom": 52, "magnetic_order": "none"}, "notes_on_the_results": {"notes": ["The force constants are from frozen waves at 5 distinct wavevectors, on a superlattice that is at least 11 Å across. One more wave was calculated, where the interpolation was imaginary. 4 further waves were calculated apart, and the interpolation doesn't use them.", "It isn't settled whether any mode is imaginary. The lowest calculated mode is 8i cm⁻¹ at the zone-boundary point q = (0, 1, 0). That mode's stiffness is within the calculation's noise of zero. It has 50% of its kinetic energy on V and 50% on O. O moves furthest.", "The sums over the modes don't count as values, since they need every mode to be real, which is in doubt. With every imaginary mode, which is 2.3% of all, taken as a real one of the same size, the sums over the zone give a mean frequency of 415 cm⁻¹, a zero-point energy of 77.1 meV per atom, and at 298 K an entropy of 24.1 and a heat capacity of 17.7 J/(K·mol of atoms). The lowest gap in the spectrum runs from 368 to 465 cm⁻¹.", "The dispersion's lines are in the reciprocal axes of the conventional cell, and run from Γ up to the wave that doubles the primitive cell. A point with * is interpolated, which is least sure for the lowest branches, and can make a real mode imaginary. At ζ = 0 the longitudinal modes have their shift for that direction. A mode with * that lies below the lowest calculated one may be the interpolation's own error. Here the interpolation may well make the lowest modes too soft.", "The remaining notes are on the crystal's structure and ground state.", "The crystal lies 52 meV per atom above another structure of this formula, one from our own calculations in space group P4/n.", "Another structure of this formula, a measured one (COD 2020756) in space group Pmmn, lies 40 meV per atom below the crystal."]}, "run_times": {"this_property": ["Our DFT code, r²SCAN single point, 6 runs (14 atoms): from 18 s (81 k-points) to 38 s (80 k-points) on 4 vCPUs (AMD EPYC), summing to 2.7 min.", "Our DFT code, r²SCAN single point, 248 runs: from 10 s (14 atoms, 96 k-points) to 3.0 min (112 atoms, 12 k-points) on 16 vCPUs (AMD EPYC), summing to 3.4 h.", "Our DFT code, r²SCAN DFPT permittivity and Born charges with their ground state (14 atoms, 48 k-points, further k-points of its own for the field's response): 10 s on 16 vCPUs (AMD EPYC).", "phonopy, phonon spectrum and thermal properties from given force constants (14 atoms): 4 s on 4 vCPUs (AMD EPYC).", "phonopy, phonon density of states from given force constants (14 atoms): 4 s on 4 vCPUs (AMD EPYC).", "phonopy, phonon dispersion from given force constants (14 atoms): 2 s on 4 vCPUs (AMD EPYC).", "Together these used 55 vCPU-hours."]}}